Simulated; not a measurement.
{"material": "GaN with Nd on 16.7% of the cation sites, stress-free", "series": ["GaN with 8 X on cation sites, in a cell of 48 formula units, stress-free: the element X changes", "GaN with n Nd on cation sites, in a cell of 48 formula units, stress-free: the number n changes"], "method": "Plane-wave PAW DFT in our DFT code, with static nuclei, in a neutral periodic cell of 48 formula units, Ga40Nd8N48. Structures were searched with the learned potential PET-MAD, which also proposed the steps, and relaxed on r²SCAN+rVV10's forces at the k-point (¼, ¼, ¼). Values in r²SCAN, PBEsol and LDA are each relaxed again in that functional, on its own lattice, and HSE06's are single points on the r²SCAN+rVV10 structures. Energies, gaps and charges are taken on four k-points that include Γ, after a search for lower electronic states, which also tries spin in the main method, and in the others if the gap is narrow. A gap is between the last filled and the first empty level there, a defect's included. The smooth cutoff is centred at 570 eV, or 510 eV in HSE06. The cell's size and c/a are free, and it keeps its hexagonal or cubic shape. The cations are in one fixed quasi-random arrangement. The 4f shell of Nd is held in the core. Coordinations are Hoppe's effective ones, with their weighted bond lengths. The layered structure is the wurtzite's own cell, relaxed with each column's mean buckling held at zero, so it needn't be a minimum. Rock salt and zinc blende have a quasi-random arrangement of their own. Two cells' levels are lined up by the mean electrostatic potential at their N atoms. There is no vibrational, surface or interface energy.", "known_errors": ["The checks against measurements give mean differences, for r²SCAN+rVV10 unless another method is named. Our marks were set beforehand. A value's is in brackets, and changes between compositions or stresses have to be within 50% of their size, with 80% going the right way.", "The lattice constant a, against AlScN and GaScN films: 0.8% off on 13 values (mark 1%); the changes are 31% off; 9 of 9 go the right way. This met our marks.", "The ratio c/a, against AlScN, AlBN, GaScN and ZnMgO films: 0.9% off on 20 values (mark 1.5%); the changes are 33% off; 12 of 12 go the right way. This met our marks.", "The HSE06 gap, against AlScN, AlBN, AlYN and ZnMgO films: 12% off on 13 values (mark 10%); the changes are 39% off; 7 of 8 go the right way. This missed our marks.", "The dopant's share past which rock salt is lower than wurtzite, against where it first appears in films: 33% off on 4 values (mark 25%). This missed our marks. It's 49% against 35 to 40% in AlScN, 37% against 58% in ZnMgO, and 19% against 30% in AlCrN.", "Other dopants weren't checked, nor the effects of vacancies or strain.", "VASP's r²SCAN+rVV10 differs by 1% on 7 energies (of 339 meV per formula unit on average).", "In undoped crystals, on 33 energies (of 350 meV per formula unit on average), the differences from the RPA are 3% for r²SCAN+rVV10, 5% for r²SCAN, 9% for PBEsol, 6% for LDA and 4% for HSE06.", "A doped cell's stress-free phases are searched twice, the second time harder. So a lower form may remain.", "Another quasi-random arrangement of the dopants changed 36 energies between phases by 5% on average, and 27 meV per formula unit at most."], "energy_over_the_wurtzite_phase_meV_per_formula_unit": {"layered hexagonal (held flat)": {"r²SCAN+rVV10": 396.8, "r²SCAN": 397.5, "PBEsol": 364.9, "LDA": 382.1, "HSE06": 393.2, "methods_agree_on_the_sign": "yes"}, "zinc blende": {"r²SCAN+rVV10": 42.9, "r²SCAN": 43.2, "PBEsol": 40.1, "LDA": 39.6, "HSE06": 49.5, "methods_agree_on_the_sign": "yes"}}, "lowest_of_these": {"r²SCAN+rVV10": "wurtzite", "r²SCAN": "wurtzite", "PBEsol": "wurtzite", "LDA": "wurtzite", "HSE06": "wurtzite"}, "changes": {"from": "GaN, stress-free", "the layered hexagonal (held flat) phase's energy over the wurtzite phase's, in meV per formula unit": {"r²SCAN+rVV10": -93.4, "r²SCAN": -97.9, "PBEsol": -103.2, "LDA": -104.9, "HSE06": -96.5, "methods_agree_on_the_sign": "yes"}, "the zinc blende phase's energy over the wurtzite phase's, in meV per formula unit": {"r²SCAN+rVV10": 29.2, "r²SCAN": 29.2, "PBEsol": 28.5, "LDA": 28.8, "HSE06": 30.6, "methods_agree_on_the_sign": "yes"}, "the wurtzite phase's gap, in eV": {"r²SCAN+rVV10": -0.41, "r²SCAN": -0.4, "PBEsol": -0.37, "LDA": -0.44, "HSE06": -0.43, "methods_agree_on_the_sign": "yes"}, "the wurtzite phase's last filled and first empty levels, in eV": {"HSE06": [-0.19, -0.62]}}, "phases": {"wurtzite": {"search": "PET-MAD relaxed 51 starts, of which 51 kept this phase, and r²SCAN+rVV10 refined 2.", "r²SCAN+rVV10": {"a_A": 3.303, "c_A": 5.302, "c_over_a": 1.605, "mean_u": 0.3807, "least_and_most_buckling_of_a_column_A": [0.22, 0.76], "volume_per_cation_site_A3": 25.04, "by_element": {"Ga": {"coordination": 4.0, "bond_A": 1.963, "bader_charge_e": 1.63}, "Nd": {"coordination": 4.0, "bond_A": 2.301, "bader_charge_e": 1.89}, "N": {"coordination": 3.6, "bond_A": 1.979, "bader_charge_e": -1.67}}}, "r²SCAN": {"a_A": 3.311, "c_A": 5.315}, "PBEsol": {"a_A": 3.306, "c_A": 5.301}, "LDA": {"a_A": 3.275, "c_A": 5.256}, "gap_eV": {"r²SCAN+rVV10": 1.96, "r²SCAN": 1.96, "PBEsol": 1.52, "LDA": 1.69, "HSE06": 2.83}}, "layered hexagonal (held flat)": {"r²SCAN+rVV10": {"a_A": 3.43, "c_A": 4.927, "c_over_a": 1.437, "mean_u": 0.5, "least_and_most_buckling_of_a_column_A": [0.0, 0.0], "volume_per_cation_site_A3": 25.09, "by_element": {"Ga": {"coordination": 3.5, "bond_A": 1.952, "bader_charge_e": 1.64}, "Nd": {"coordination": 4.5, "bond_A": 2.322, "bader_charge_e": 1.9}, "N": {"coordination": 3.2, "bond_A": 1.966, "bader_charge_e": -1.68}}}, "r²SCAN": {"a_A": 3.428, "c_A": 4.994}, "PBEsol": {"a_A": 3.44, "c_A": 4.883}, "LDA": {"a_A": 3.411, "c_A": 4.829}, "gap_eV": {"r²SCAN+rVV10": 1.51, "r²SCAN": 1.53, "PBEsol": 1.07, "LDA": 1.26, "HSE06": 2.26}, "last_filled_and_first_empty_levels'_shifts_from_the_wurtzite_phase_eV": {"HSE06": [0.39, -0.18]}}, "rock salt": {"search": "PET-MAD relaxed 27 starts, of which 0 kept this phase, and r²SCAN+rVV10 refined 2.", "not_found": "In r²SCAN+rVV10 it distorted past our own limit of 0.40 Å rms. It ended 0.88 Å rms from that lattice's sites. That end lies at +531.7 meV per formula unit from the wurtzite phase."}, "zinc blende": {"search": "PET-MAD relaxed 51 starts, of which 51 kept this phase, and r²SCAN+rVV10 refined 2.", "r²SCAN+rVV10": {"a_A": 4.643, "volume_per_cation_site_A3": 25.03, "by_element": {"Ga": {"coordination": 4.0, "bond_A": 1.963, "bader_charge_e": 1.62}, "Nd": {"coordination": 4.0, "bond_A": 2.295, "bader_charge_e": 1.86}, "N": {"coordination": 3.6, "bond_A": 1.98, "bader_charge_e": -1.66}}}, "r²SCAN": {"a_A": 4.655}, "PBEsol": {"a_A": 4.647}, "LDA": {"a_A": 4.604}, "gap_eV": {"r²SCAN+rVV10": 1.95, "r²SCAN": 1.96, "PBEsol": 1.52, "LDA": 1.7, "HSE06": 2.8}, "last_filled_and_first_empty_levels'_shifts_from_the_wurtzite_phase_eV": {"HSE06": [-0.05, -0.08]}}}, "r²SCAN+rVV10_structure_of_the_wurtzite_phase": {"cell_A": [[9.908, 0.0, 0.0], [0.0, 11.441, 0.0], [0.0, 0.0, 10.604]], "fractional_positions": {"Ga": "0.0022 0.0006 0.9987; 0.1606 0.2467 0.9965; 0.9958 0.1612 0.2457; 0.1617 0.4071 0.2437; 0.9919 0.9997 0.4993; 0.1516 0.2509 0.4960; 0.9957 0.1662 0.7481; 0.1625 0.4076 0.7537; 0.0098 0.5051 0.9950; 0.1573 0.7558 0.0030; 0.0040 0.6765 0.2487; 0.1563 0.9268 0.2463; 0.9934 0.5004 0.5084; 0.1520 0.7588 0.5021; 0.9953 0.6684 0.7495; 0.1538 0.9217 0.7550; 0.3267 0.9993 0.0008; 0.4972 0.2525 0.0065; 0.3271 0.1761 0.2431; 0.5097 0.3991 0.2480; 0.5076 0.2437 0.4909; 0.3266 0.1569 0.7525; 0.3285 0.4896 0.0161; 0.4961 0.7524 0.9978; 0.5031 0.9283 0.2533; 0.5109 0.7547 0.5131; 0.4997 0.9201 0.7512; 0.8322 0.2535 0.9903; 0.6711 0.1591 0.2555; 0.6764 0.9957 0.5008; 0.8332 0.2493 0.5070; 0.6682 0.1611 0.7395; 0.8428 0.4205 0.7534; 0.6650 0.5008 0.0005; 0.8458 0.7506 0.9954; 0.8419 0.9199 0.2551; 0.6775 0.5006 0.5142; 0.8356 0.7486 0.5087; 0.6780 0.6739 0.7547; 0.8423 0.9143 0.7460", "Nd": "0.3325 0.0083 0.4928; 0.5131 0.3938 0.7539; 0.3249 0.6727 0.2406; 0.3283 0.4860 0.4798; 0.3256 0.6721 0.7521; 0.6694 0.0053 0.9947; 0.8491 0.4107 0.2507; 0.6697 0.6770 0.2510", "N": "0.9969 0.0046 0.1844; 0.1552 0.2458 0.1813; 0.9922 0.1625 0.4356; 0.1235 0.4036 0.4239; 0.9969 0.0061 0.6853; 0.1616 0.2437 0.6865; 0.9963 0.1651 0.9338; 0.1662 0.4109 0.9404; 0.0327 0.5209 0.1755; 0.1446 0.7731 0.1819; 0.9959 0.6631 0.4379; 0.1401 0.9134 0.4282; 0.0064 0.5012 0.6947; 0.1355 0.7672 0.6837; 0.0048 0.6658 0.9332; 0.1638 0.9191 0.9415; 0.3297 0.0078 0.1963; 0.5053 0.2357 0.1894; 0.3272 0.2040 0.4235; 0.5367 0.4034 0.4370; 0.3242 0.9924 0.7081; 0.4936 0.2067 0.6684; 0.3315 0.1676 0.9411; 0.4942 0.4182 0.9653; 0.3366 0.4677 0.2049; 0.4980 0.7816 0.1738; 0.3319 0.6907 0.4709; 0.5246 0.9087 0.4362; 0.3205 0.4813 0.6927; 0.5245 0.7621 0.6943; 0.3262 0.6596 0.9799; 0.4764 0.9088 0.9319; 0.6733 0.9979 0.2104; 0.8297 0.2245 0.1733; 0.6743 0.1610 0.4413; 0.8337 0.4150 0.4672; 0.6739 0.9962 0.6946; 0.8320 0.2521 0.6921; 0.6600 0.1981 0.9195; 0.8394 0.4218 0.9445; 0.6539 0.4902 0.1800; 0.8566 0.7653 0.1780; 0.6700 0.6636 0.4666; 0.8356 0.9109 0.4426; 0.6896 0.5130 0.6981; 0.8380 0.7522 0.6921; 0.6693 0.6702 0.9458; 0.8576 0.9071 0.9278"}}, "run_times": ["one phase's search with PET-MAD, and its r²SCAN+rVV10 relaxations in our DFT code, 6 runs (96 atoms): 184 to 1,271 s each on 8 vCPUs (AMD EPYC, Intel Xeon).", "one route's r²SCAN+rVV10 relaxations and elastic bands in our DFT code, with starts and steps from PET-MAD (96 atoms): 2,806 s on 8 vCPUs (Intel Xeon).", "r²SCAN+rVV10 single points in our DFT code, with a search for lower electronic states and Bader charges (96 atoms): 1,488 s on 8 vCPUs (Intel Xeon).", "the phases, bands and saddle relaxed again in r²SCAN, in our DFT code, with steps from PET-MAD (96 atoms): 1,484 s on 8 vCPUs (Intel Xeon).", "r²SCAN single points in our DFT code, with a search for lower electronic states (96 atoms): 969 s on 8 vCPUs (Intel Xeon).", "the phases, bands and saddle relaxed again in PBEsol, in our DFT code, with steps from PET-MAD (96 atoms): 1,310 s on 8 vCPUs (Intel Xeon).", "PBEsol single points in our DFT code, with a search for lower electronic states (96 atoms): 453 s on 8 vCPUs (Intel Xeon).", "the phases, bands and saddle relaxed again in LDA, in our DFT code, with steps from PET-MAD (96 atoms): 1,748 s on 8 vCPUs (Intel Xeon).", "LDA single points in our DFT code, with a search for lower electronic states (96 atoms): 228 s on 8 vCPUs (AMD EPYC).", "HSE06 single points in our DFT code, with a search for lower electronic states (96 atoms): 2,683 s on 16 vCPUs (Intel Xeon)."]}